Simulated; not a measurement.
{"material": "amorphous Hf₂Ta₂O₉ on GaN", "family": "amorphous insulators on GaN and silicon carbide", "design": {"channel": "GaN", "host": "Hf", "guest": "Ta", "share": 0.5, "nitrogen": 0}, "what": "one periodic stack of amorphous Hf₂Ta₂O₉ and GaN(0001), with two interfaces", "formula": "Ga120Hf16Ta16H18N120O81", "method": "Quenched from the melt with the learned potential PET-MAD, and partly relaxed in r²SCAN with the channel's inner planes held. The barriers use this stack's line-up, HSE06 edges for the channel, and dielectric-dependent PBE0 edges for the vibrating glass. The channel is two mirrored halves, whose backs are capped with hydrogen and face each other across a gap.", "check_against_measurements": {"summary": "Barriers for holes were compared with 18 photoemission values from three groups, mostly of simple oxides on GaN. A change of insulator within one group's values was 0.63 eV off, against 1.03 eV for predicting no change, but among the metal oxides alone it was hardly better than predicting no change. Barriers for electrons failed the same check (1.6 eV off, no better than no change), and oxynitrides, the interface's own dipole and the other properties are unchecked.", "properties": {"barrier for holes": {"bar": "missed, with an error in a change of 0.63 eV, where 0.5 was allowed and predicting no change gives 1.03", "least_change_taken_as_resolved": "0.65 eV"}}, "failed": {"barrier for electrons": "an error in a change of 1.63 eV, against a bar of 0.50 and 1.60 for predicting no change"}}, "known_limit": "Against 12 measured cases on GaN and SiC, ten of this method's conduction edges were within about 0.8 eV, as often high as low. MgO's was about 3 eV too low, and that of an oxide of Al and Ti 1.5 eV too high. So a change in the barrier for electrons between insulators was no better than predicting none.", "caveats": ["By our own rule, a cell is partly crystallised if its cations' strongest Bragg peak is over half a perfect crystal's. Glassy ones have 0.15 to 0.4 of it, and some lie between.", "The hybrid's gaps of these glasses can miss those of real films by about 2 eV either way. Silica's is 9.9 eV against a measured 8.9 (Afanas'ev and Stesmans, 2000), and MgO's barriers on GaN are 2.3 eV for holes and 0.1 for electrons, against a measured 1.2 and 2.8 (Supardan and colleagues, 2019)."], "against_photoemission": "This very pair wasn't compared. In the check's HfO₂ on GaN, the barrier for holes is 0.31 eV above the median of 2 series of measurements (whose values span 1.3 eV). In the check's Ta₂O₅ on GaN, the insulator's conduction edge over the channel's valence edge is 0.78 eV above one group's measured value, and the barrier for holes is 0.44 eV above one group's measured value. This design may miss by another amount.", "quench_ps": 13.8, "partly_crystallised": false, "strongest_bragg_peak_of_the_cations": 0.295, "barriers_ev": {"electrons": 1.219, "holes": 1.502}, "r2scan_gap_at_one_k_point_ev": 2.287, "largest_force_left_ev_angstrom": 0.063, "structure_from_learned_potential": {"lattice_angstrom": [[9.567, 5.524, 0.0], [-9.567, 5.524, 0.0], [0.0, 0.0, 46.757]], "sites_fractional": [["Ga", 0.9975, 0.5011, 0.6008], ["Ga", 0.1682, 0.8355, 0.6006], ["Ga", 0.9986, 0.0042, 0.6006], ["Ga", 0.1638, 0.3353, 0.5997], ["Ga", 0.3297, 0.668, 0.5997], ["Ga", 0.3326, 0.1669, 0.601], ["Ga", 0.4956, 0.5013, 0.5997], ["Ga", 0.6691, 0.8335, 0.6014], ["Ga", 0.5014, 0.0045, 0.5998], ["Ga", 0.665, 0.3366, 0.5993], ["Ga", 0.8349, 0.6679, 0.6007], ["Ga", 0.8277, 0.1653, 0.5971], ["N", 0.1648, 0.6683, 0.5862], ["N", 0.333, 0.0004, 0.586], ["N", 0.1655, 0.1695, 0.5873], ["N", 0.3285, 0.5011, 0.5859], ["N", 0.5008, 0.834, 0.5881], ["N", 0.4963, 0.3353, 0.5867], ["N", 0.6658, 0.665, 0.587], ["N", 0.8318, 0.9995, 0.5856], ["N", 0.6641, 0.1693, 0.5848], ["N", 0.8334, 0.503, 0.5863], ["N", 0.002, 0.8382, 0.5873], ["N", 0.9979, 0.3344, 0.5865], ["Ga", 0.1663, 0.6671, 0.5447], ["Ga", 0.3332, 1.0, 0.5447], ["Ga", 0.1666, 0.1669, 0.545], ["Ga", 0.3326, 0.5001, 0.5444], ["Ga", 0.5006, 0.8336, 0.5453], ["Ga", 0.4993, 0.3333, 0.5449], ["Ga", 0.6668, 0.6664, 0.545], ["Ga", 0.8332, 0.9992, 0.5443], ["Ga", 0.6659, 0.1669, 0.5439], ["Ga", 0.8336, 0.5006, 0.5447], ["Ga", 0.0007, 0.8341, 0.5451], ["Ga", 0.0002, 0.3342, 0.5445], ["N", 0.0, 0.5, 0.5308], ["N", 0.1667, 0.8333, 0.5308], ["N", 0.0, 0.0, 0.5308], ["N", 0.1667, 0.3333, 0.5308], ["N", 0.3333, 0.6667, 0.5308], ["N", 0.3333, 0.1667, 0.5308], ["N", 0.5, 0.5, 0.5308], ["N", 0.6667, 0.8333, 0.5308], ["N", 0.5, 0.0, 0.5308], ["N", 0.6667, 0.3333, 0.5308], ["N", 0.8333, 0.6667, 0.5308], ["N", 0.8333, 0.1667, 0.5308], ["Ga", 0.0, 0.5, 0.489], ["Ga", 0.1667, 0.8333, 0.489], ["Ga", 0.0, 0.0, 0.489], ["Ga", 0.1667, 0.3333, 0.489], ["Ga", 0.3333, 0.6667, 0.489], ["Ga", 0.3333, 0.1667, 0.489], ["Ga", 0.5, 0.5, 0.489], ["Ga", 0.6667, 0.8333, 0.489], ["Ga", 0.5, 0.0, 0.489], ["Ga", 0.6667, 0.3333, 0.489], ["Ga", 0.8333, 0.6667, 0.489], ["Ga", 0.8333, 0.1667, 0.489], ["N", 0.1667, 0.6667, 0.4753], ["N", 0.3333, 1.0, 0.4753], ["N", 0.1667, 0.1667, 0.4753], ["N", 0.3333, 0.5, 0.4753], ["N", 0.5, 0.8333, 0.4753], ["N", 0.5, 0.3333, 0.4753], ["N", 0.6667, 0.6667, 0.4753], ["N", 0.8333, 1.0, 0.4753], ["N", 0.6667, 0.1667, 0.4753], ["N", 0.8333, 0.5, 0.4753], ["N", 0.0, 0.8333, 0.4753], ["N", 1.0, 0.3333, 0.4753], ["Ga", 0.1667, 0.6667, 0.4334], ["Ga", 0.3333, 1.0, 0.4334], ["Ga", 0.1667, 0.1667, 0.4334], ["Ga", 0.3333, 0.5, 0.4334], ["Ga", 0.5, 0.8333, 0.4334], ["Ga", 0.5, 0.3333, 0.4334], ["Ga", 0.6667, 0.6667, 0.4334], ["Ga", 0.8333, 1.0, 0.4334], ["Ga", 0.6667, 0.1667, 0.4334], ["Ga", 0.8333, 0.5, 0.4334], ["Ga", 0.0, 0.8333, 0.4334], ["Ga", 1.0, 0.3333, 0.4334], ["N", 0.0, 0.5, 0.4197], ["N", 0.1667, 0.8333, 0.4197], ["N", 0.0, 0.0, 0.4197], ["N", 0.1667, 0.3333, 0.4197], ["N", 0.3333, 0.6667, 0.4197], ["N", 0.3333, 0.1667, 0.4197], ["N", 0.5, 0.5, 0.4197], ["N", 0.6667, 0.8333, 0.4197], ["N", 0.5, 0.0, 0.4197], ["N", 0.6667, 0.3333, 0.4197], ["N", 0.8333, 0.6667, 0.4197], ["N", 0.8333, 0.1667, 0.4197], ["Ga", 0.0, 0.5, 0.3779], ["Ga", 0.1667, 0.8333, 0.3779], ["Ga", 0.0, 0.0, 0.3779], ["Ga", 0.1667, 0.3333, 0.3779], ["Ga", 0.3333, 0.6667, 0.3779], ["Ga", 0.3333, 0.1667, 0.3779], ["Ga", 0.5, 0.5, 0.3779], ["Ga", 0.6667, 0.8333, 0.3779], ["Ga", 0.5, 0.0, 0.3779], ["Ga", 0.6667, 0.3333, 0.3779], ["Ga", 0.8333, 0.6667, 0.3779], ["Ga", 0.8333, 0.1667, 0.3779], ["N", 0.1667, 0.6667, 0.3642], ["N", 0.3333, 1.0, 0.3642], ["N", 0.1667, 0.1667, 0.3642], ["N", 0.3333, 0.5, 0.3642], ["N", 0.5, 0.8333, 0.3642], ["N", 0.5, 0.3333, 0.3642], ["N", 0.6667, 0.6667, 0.3642], ["N", 0.8333, 1.0, 0.3642], ["N", 0.6667, 0.1667, 0.3642], ["N", 0.8333, 0.5, 0.3642], ["N", 0.0, 0.8333, 0.3642], ["N", 1.0, 0.3333, 0.3642], ["H", 0.3333, 1.0, 0.3424], ["H", 0.1667, 0.1667, 0.3424], ["H", 0.3333, 0.5, 0.3424], ["H", 0.5, 0.8333, 0.3424], ["H", 0.6667, 0.6667, 0.3424], ["H", 0.6667, 0.1667, 0.3424], ["H", 0.8333, 0.5, 0.3424], ["H", 0.0, 0.8333, 0.3424], ["H", 1.0, 0.3333, 0.3424], ["Ga", 0.9989, 0.5004, 0.0004], ["Ga", 0.1661, 0.8341, 0.0009], ["Ga", 0.0016, 0.001, 0.9995], ["Ga", 0.1636, 0.3316, 0.0005], ["Ga", 0.3334, 0.6649, 0.9997], ["Ga", 0.3319, 0.1701, 0.0019], ["Ga", 0.4999, 0.5006, 0.0], ["Ga", 0.6687, 0.8331, 0.0023], ["Ga", 0.5036, 0.0045, 0.9992], ["Ga", 0.6656, 0.3349, 0.9999], ["Ga", 0.8347, 0.6657, 0.0], ["Ga", 0.8342, 0.1667, 0.0012], ["N", 0.1686, 0.6673, 0.0137], ["N", 0.3354, 0.0004, 0.0131], ["N", 0.1649, 0.1675, 0.0147], ["N", 0.3327, 0.4985, 0.0137], ["N", 0.4991, 0.835, 0.0129], ["N", 0.5008, 0.3367, 0.0146], ["N", 0.6684, 0.6667, 0.0139], ["N", 0.8338, 0.9994, 0.0146], ["N", 0.6671, 0.1685, 0.0137], ["N", 0.8329, 0.4991, 0.0141], ["N", 0.999, 0.8337, 0.0139], ["N", 0.9979, 0.3343, 0.0144], ["Ga", 0.167, 0.6665, 0.0554], ["Ga", 0.334, 0.9998, 0.0553], ["Ga", 0.1661, 0.1667, 0.0558], ["Ga", 0.3333, 0.4995, 0.0553], ["Ga", 0.4994, 0.8336, 0.0552], ["Ga", 0.5005, 0.3343, 0.0557], ["Ga", 0.6672, 0.6663, 0.0556], ["Ga", 0.8342, 0.0003, 0.0558], ["Ga", 0.6667, 0.1672, 0.0554], ["Ga", 0.8332, 0.4996, 0.0555], ["Ga", 0.9995, 0.8335, 0.0554], ["Ga", 0.9999, 0.3337, 0.0557], ["N", 0.0, 0.5, 0.0692], ["N", 0.1667, 0.8333, 0.0692], ["N", 0.0, 0.0, 0.0692], ["N", 0.1667, 0.3333, 0.0692], ["N", 0.3333, 0.6667, 0.0692], ["N", 0.3333, 0.1667, 0.0692], ["N", 0.5, 0.5, 0.0692], ["N", 0.6667, 0.8333, 0.0692], ["N", 0.5, 0.0, 0.0692], ["N", 0.6667, 0.3333, 0.0692], ["N", 0.8333, 0.6667, 0.0692], ["N", 0.8333, 0.1667, 0.0692], ["Ga", 0.0, 0.5, 0.1111], ["Ga", 0.1667, 0.8333, 0.1111], ["Ga", 0.0, 0.0, 0.1111], ["Ga", 0.1667, 0.3333, 0.1111], ["Ga", 0.3333, 0.6667, 0.1111], ["Ga", 0.3333, 0.1667, 0.1111], ["Ga", 0.5, 0.5, 0.1111], ["Ga", 0.6667, 0.8333, 0.1111], ["Ga", 0.5, 0.0, 0.1111], ["Ga", 0.6667, 0.3333, 0.1111], ["Ga", 0.8333, 0.6667, 0.1111], ["Ga", 0.8333, 0.1667, 0.1111], ["N", 0.1667, 0.6667, 0.1248], ["N", 0.3333, 1.0, 0.1248], ["N", 0.1667, 0.1667, 0.1248], ["N", 0.3333, 0.5, 0.1248], ["N", 0.5, 0.8333, 0.1248], ["N", 0.5, 0.3333, 0.1248], ["N", 0.6667, 0.6667, 0.1248], ["N", 0.8333, 1.0, 0.1248], ["N", 0.6667, 0.1667, 0.1248], ["N", 0.8333, 0.5, 0.1248], ["N", 0.0, 0.8333, 0.1248], ["N", 1.0, 0.3333, 0.1248], ["Ga", 0.1667, 0.6667, 0.1666], ["Ga", 0.3333, 1.0, 0.1666], ["Ga", 0.1667, 0.1667, 0.1666], ["Ga", 0.3333, 0.5, 0.1666], ["Ga", 0.5, 0.8333, 0.1666], ["Ga", 0.5, 0.3333, 0.1666], ["Ga", 0.6667, 0.6667, 0.1666], ["Ga", 0.8333, 1.0, 0.1666], ["Ga", 0.6667, 0.1667, 0.1666], ["Ga", 0.8333, 0.5, 0.1666], ["Ga", 0.0, 0.8333, 0.1666], ["Ga", 1.0, 0.3333, 0.1666], ["N", 0.0, 0.5, 0.1803], ["N", 0.1667, 0.8333, 0.1803], ["N", 0.0, 0.0, 0.1803], ["N", 0.1667, 0.3333, 0.1803], ["N", 0.3333, 0.6667, 0.1803], ["N", 0.3333, 0.1667, 0.1803], ["N", 0.5, 0.5, 0.1803], ["N", 0.6667, 0.8333, 0.1803], ["N", 0.5, 0.0, 0.1803], ["N", 0.6667, 0.3333, 0.1803], ["N", 0.8333, 0.6667, 0.1803], ["N", 0.8333, 0.1667, 0.1803], ["Ga", 0.0, 0.5, 0.2222], ["Ga", 0.1667, 0.8333, 0.2222], ["Ga", 0.0, 0.0, 0.2222], ["Ga", 0.1667, 0.3333, 0.2222], ["Ga", 0.3333, 0.6667, 0.2222], ["Ga", 0.3333, 0.1667, 0.2222], ["Ga", 0.5, 0.5, 0.2222], ["Ga", 0.6667, 0.8333, 0.2222], ["Ga", 0.5, 0.0, 0.2222], ["Ga", 0.6667, 0.3333, 0.2222], ["Ga", 0.8333, 0.6667, 0.2222], ["Ga", 0.8333, 0.1667, 0.2222], ["N", 0.1667, 0.6667, 0.2359], ["N", 0.3333, 1.0, 0.2359], ["N", 0.1667, 0.1667, 0.2359], ["N", 0.3333, 0.5, 0.2359], ["N", 0.5, 0.8333, 0.2359], ["N", 0.5, 0.3333, 0.2359], ["N", 0.6667, 0.6667, 0.2359], ["N", 0.8333, 1.0, 0.2359], ["N", 0.6667, 0.1667, 0.2359], ["N", 0.8333, 0.5, 0.2359], ["N", 0.0, 0.8333, 0.2359], ["N", 1.0, 0.3333, 0.2359], ["H", 0.3333, 1.0, 0.2577], ["H", 0.1667, 0.1667, 0.2577], ["H", 0.3333, 0.5, 0.2577], ["H", 0.5, 0.8333, 0.2577], ["H", 0.6667, 0.6667, 0.2577], ["H", 0.6667, 0.1667, 0.2577], ["H", 0.8333, 0.5, 0.2577], ["H", 0.0, 0.8333, 0.2577], ["H", 1.0, 0.3333, 0.2577], ["O", 0.309, 0.0073, 0.9144], ["O", 0.7151, 0.6053, 0.8525], ["Ta", 0.7127, 0.3529, 0.7855], ["Hf", 0.6847, 0.2077, 0.6617], ["O", 0.9989, 0.808, 0.9074], ["O", 0.3843, 0.482, 0.8001], ["Ta", 0.7662, 0.8176, 0.7792], ["O", 0.6006, 0.4125, 0.8052], ["Ta", 0.4668, 0.0481, 0.7732], ["Hf", 0.9642, 0.172, 0.6638], ["Hf", 0.4553, 0.1597, 0.9376], ["O", 0.6324, 0.6416, 0.9128], ["Ta", 0.0789, 0.2303, 0.7352], ["O", 0.8869, 0.7502, 0.7746], ["O", 0.4181, 0.4528, 0.8565], ["O", 0.654, 0.8306, 0.962], ["O", 0.0123, 0.5205, 0.9609], ["O", 0.8314, 0.5555, 0.9081], ["O", 0.1378, 0.8147, 0.962], ["O", 0.5227, 0.3234, 0.9126], ["O", 0.3057, 0.118, 0.6972], ["Ta", 0.4957, 0.6569, 0.9322], ["O", 0.5271, 0.8326, 0.917], ["O", 0.3859, 0.6271, 0.753], ["Hf", 0.1306, 0.6568, 0.6662], ["Hf", 0.0114, 0.6538, 0.7716], ["Hf", 0.4997, 0.2266, 0.7172], ["O", 0.1289, 0.331, 0.9619], ["O", 0.5153, 0.3956, 0.7402], ["O", 0.3554, 0.0879, 0.7492], ["O", 0.6906, 0.3491, 0.6981], ["O", 0.5062, 0.804, 0.7094], ["O", 0.6291, 0.7024, 0.8068], ["Ta", 0.6899, 0.8562, 0.7138], ["Ta", 0.882, 0.6663, 0.8727], ["Hf", 0.8748, 0.4009, 0.7154], ["O", 0.4505, 0.5066, 0.6381], ["O", 0.1945, 0.8337, 0.6406], ["O", 0.1557, 0.4733, 0.8626], ["Ta", 0.468, 0.5279, 0.7316], ["O", 0.2656, 0.3816, 0.743], ["Hf", 0.3456, 0.0107, 0.6626], ["O", 0.5386, 0.0358, 0.9573], ["O", 0.8259, 0.1367, 0.9621], ["O", 0.0908, 0.7432, 0.8089], ["O", 0.1229, 0.0438, 0.8049], ["O", 0.1549, 0.3397, 0.6425], ["O", 0.8696, 0.7011, 0.6398], ["O", 0.8377, 0.6376, 0.9607], ["O", 0.9526, 0.5602, 0.8582], ["O", 0.9821, 0.0178, 0.6411], ["O", 0.6306, 0.1724, 0.8006], ["Ta", 0.5421, 0.5243, 0.8261], ["O", 0.0638, 0.056, 0.7411], ["O", 0.2435, 0.5875, 0.6919], ["O", 0.1538, 0.1605, 0.9059], ["O", 0.305, 0.6453, 0.6403], ["O", 0.3206, 0.1411, 0.6392], ["O", 0.5254, 0.5328, 0.9607], ["O", 0.8163, 0.0403, 0.9136], ["Hf", 0.2952, 0.7353, 0.7274], ["O", 0.8852, 0.4584, 0.8045], ["O", 0.6708, 0.3387, 0.6379], ["O", 0.8733, 0.2746, 0.6834], ["O", 0.4253, 0.4978, 0.6935], ["Ta", 0.026, 0.4607, 0.8362], ["Hf", 0.0194, 0.1504, 0.8151], ["O", 0.3373, 0.6394, 0.9603], ["O", 0.1719, 0.5447, 0.8092], ["O", 0.9399, 0.2779, 0.738], ["Ta", 0.1725, 0.9304, 0.8233], ["O", 0.1224, 0.6389, 0.9146], ["O", 0.1079, 0.2487, 0.6962], ["O", 0.7218, 0.7294, 0.6924], ["O", 0.6402, 0.6896, 0.7442], ["O", 0.4357, 0.8873, 0.7562], ["Hf", 0.1612, 0.9939, 0.8912], ["O", 0.0076, 0.0211, 0.9612], ["O", 0.7066, 0.8277, 0.6393], ["O", 0.1422, 0.5763, 0.7556], ["O", 0.3368, 0.5192, 0.9123], ["O", 0.5226, 0.0943, 0.69], ["O", 0.3358, 0.1801, 0.9636], ["O", 0.0995, 0.2878, 0.7823], ["O", 0.2562, 0.8457, 0.6958], ["Hf", 0.6586, 0.4898, 0.9339], ["O", 0.2728, 0.0244, 0.8562], ["O", 0.0104, 0.8846, 0.6894], ["O", 0.937, 0.2713, 0.8312], ["O", 0.0011, 0.5831, 0.7], ["O", 0.1277, 0.2032, 0.8507], ["Hf", 0.1588, 0.5008, 0.9354], ["O", 0.3469, 0.9839, 0.8046], ["Ta", 0.3124, 0.4993, 0.6609], ["Ta", 0.8524, 0.8308, 0.6616], ["Hf", 0.1525, 0.9575, 0.7194], ["O", 0.8147, 0.159, 0.6365], ["O", 0.0126, 0.8442, 0.8551], ["Hf", 0.2229, 0.3515, 0.8795], ["O", 0.0672, 0.336, 0.9093], ["O", 0.8327, 0.4772, 0.7537], ["O", 0.7662, 0.9441, 0.7499], ["O", 0.8509, 0.9681, 0.8048], ["O", 0.0108, 0.5157, 0.6394], ["O", 0.6197, 0.22, 0.7511], ["O", 0.641, 0.3334, 0.9611], ["Hf", 0.0062, 0.1577, 0.9352], ["Ta", 0.2418, 0.4881, 0.7782], ["O", 0.8223, 0.9997, 0.6885], ["Ta", 0.6712, 0.9815, 0.9395], ["Ta", 0.0106, 0.6843, 0.9372], ["O", 0.1451, 0.804, 0.7456], ["O", 0.5132, 0.0319, 0.6391]]}, "structure_after_r2scan": {"lattice_angstrom": [[9.567, 5.524, 0.0], [-9.567, 5.524, 0.0], [0.0, 0.0, 46.757]], "sites_fractional": [["Ga", 0.9992, 0.5014, 0.6006], ["Ga", 0.1709, 0.8354, 0.6002], ["Ga", 0.0006, 0.0044, 0.6005], ["Ga", 0.1649, 0.335, 0.5994], ["Ga", 0.3308, 0.666, 0.6001], ["Ga", 0.3339, 0.1664, 0.6006], ["Ga", 0.4962, 0.5, 0.6], ["Ga", 0.6713, 0.8338, 0.6017], ["Ga", 0.5032, 0.0047, 0.5996], ["Ga", 0.6668, 0.3368, 0.5989], ["Ga", 0.8367, 0.6682, 0.6004], ["Ga", 0.8298, 0.1655, 0.597], ["N", 0.1673, 0.6681, 0.5861], ["N", 0.335, 0.0005, 0.5857], ["N", 0.1671, 0.1694, 0.5869], ["N", 0.3303, 0.5008, 0.5857], ["N", 0.5021, 0.8332, 0.5883], ["N", 0.4979, 0.3352, 0.5866], ["N", 0.6666, 0.6645, 0.5872], ["N", 0.8335, 0.9993, 0.5856], ["N", 0.6662, 0.1694, 0.5847], ["N", 0.8354, 0.5037, 0.5861], ["N", 0.0042, 0.8386, 0.5872], ["N", 0.9993, 0.3348, 0.5862], ["Ga", 0.1668, 0.667, 0.5447], ["Ga", 0.3335, 0.9999, 0.5446], ["Ga", 0.1668, 0.1669, 0.5449], ["Ga", 0.3329, 0.5001, 0.5443], ["Ga", 0.5006, 0.8333, 0.5454], ["Ga", 0.4994, 0.3335, 0.5448], ["Ga", 0.6668, 0.6663, 0.5452], ["Ga", 0.8333, 0.9992, 0.5443], ["Ga", 0.6661, 0.167, 0.5438], ["Ga", 0.834, 0.5008, 0.5446], ["Ga", 0.001, 0.8343, 0.5451], ["Ga", 0.0004, 0.3343, 0.5445], ["N", 0.0, 0.5, 0.5308], ["N", 0.1667, 0.8333, 0.5308], ["N", 0.0, 0.0, 0.5308], ["N", 0.1667, 0.3333, 0.5308], ["N", 0.3333, 0.6667, 0.5308], ["N", 0.3333, 0.1667, 0.5308], ["N", 0.5, 0.5, 0.5308], ["N", 0.6667, 0.8333, 0.5308], ["N", 0.5, 0.0, 0.5308], ["N", 0.6667, 0.3333, 0.5308], ["N", 0.8333, 0.6667, 0.5308], ["N", 0.8333, 0.1667, 0.5308], ["Ga", 0.0, 0.5, 0.489], ["Ga", 0.1667, 0.8333, 0.489], ["Ga", 0.0, 0.0, 0.489], ["Ga", 0.1667, 0.3333, 0.489], ["Ga", 0.3333, 0.6667, 0.489], ["Ga", 0.3333, 0.1667, 0.489], ["Ga", 0.5, 0.5, 0.489], ["Ga", 0.6667, 0.8333, 0.489], ["Ga", 0.5, 0.0, 0.489], ["Ga", 0.6667, 0.3333, 0.489], ["Ga", 0.8333, 0.6667, 0.489], ["Ga", 0.8333, 0.1667, 0.489], ["N", 0.1667, 0.6667, 0.4753], ["N", 0.3333, 1.0, 0.4753], ["N", 0.1667, 0.1667, 0.4753], ["N", 0.3333, 0.5, 0.4753], ["N", 0.5, 0.8333, 0.4753], ["N", 0.5, 0.3333, 0.4753], ["N", 0.6667, 0.6667, 0.4753], ["N", 0.8333, 1.0, 0.4753], ["N", 0.6667, 0.1667, 0.4753], ["N", 0.8333, 0.5, 0.4753], ["N", 0.0, 0.8333, 0.4753], ["N", 1.0, 0.3333, 0.4753], ["Ga", 0.1667, 0.6667, 0.4334], ["Ga", 0.3333, 1.0, 0.4334], ["Ga", 0.1667, 0.1667, 0.4334], ["Ga", 0.3333, 0.5, 0.4334], ["Ga", 0.5, 0.8333, 0.4334], ["Ga", 0.5, 0.3333, 0.4334], ["Ga", 0.6667, 0.6667, 0.4334], ["Ga", 0.8333, 1.0, 0.4334], ["Ga", 0.6667, 0.1667, 0.4334], ["Ga", 0.8333, 0.5, 0.4334], ["Ga", 0.0, 0.8333, 0.4334], ["Ga", 1.0, 0.3333, 0.4334], ["N", 0.0, 0.5, 0.4197], ["N", 0.1667, 0.8333, 0.4197], ["N", 0.0, 0.0, 0.4197], ["N", 0.1667, 0.3333, 0.4197], ["N", 0.3333, 0.6667, 0.4197], ["N", 0.3333, 0.1667, 0.4197], ["N", 0.5, 0.5, 0.4197], ["N", 0.6667, 0.8333, 0.4197], ["N", 0.5, 0.0, 0.4197], ["N", 0.6667, 0.3333, 0.4197], ["N", 0.8333, 0.6667, 0.4197], ["N", 0.8333, 0.1667, 0.4197], ["Ga", 0.0, 0.5, 0.3779], ["Ga", 0.1667, 0.8333, 0.3779], ["Ga", 0.0, 0.0, 0.3779], ["Ga", 0.1667, 0.3333, 0.3779], ["Ga", 0.3333, 0.6667, 0.3779], ["Ga", 0.3333, 0.1667, 0.3779], ["Ga", 0.5, 0.5, 0.3779], ["Ga", 0.6667, 0.8333, 0.3779], ["Ga", 0.5, 0.0, 0.3779], ["Ga", 0.6667, 0.3333, 0.3779], ["Ga", 0.8333, 0.6667, 0.3779], ["Ga", 0.8333, 0.1667, 0.3779], ["N", 0.1667, 0.6667, 0.3642], ["N", 0.3333, 1.0, 0.3642], ["N", 0.1667, 0.1667, 0.3642], ["N", 0.3333, 0.5, 0.3642], ["N", 0.5, 0.8333, 0.3642], ["N", 0.5, 0.3333, 0.3642], ["N", 0.6667, 0.6667, 0.3642], ["N", 0.8333, 1.0, 0.3642], ["N", 0.6667, 0.1667, 0.3642], ["N", 0.8333, 0.5, 0.3642], ["N", 0.0, 0.8333, 0.3642], ["N", 1.0, 0.3333, 0.3642], ["H", 0.3333, 1.0, 0.3424], ["H", 0.1667, 0.1667, 0.3424], ["H", 0.3333, 0.5, 0.3424], ["H", 0.5, 0.8333, 0.3424], ["H", 0.6667, 0.6667, 0.3424], ["H", 0.6667, 0.1667, 0.3424], ["H", 0.8333, 0.5, 0.3424], ["H", 0.0, 0.8333, 0.3424], ["H", 1.0, 0.3333, 0.3424], ["Ga", 0.9986, 0.4986, 0.0005], ["Ga", 0.1657, 0.8327, 0.0005], ["Ga", 0.0011, 0.9992, 0.9992], ["Ga", 0.1632, 0.3299, 0.0004], ["Ga", 0.3329, 0.6632, 0.9995], ["Ga", 0.3314, 0.1683, 0.0014], ["Ga", 0.4997, 0.4991, 0.0], ["Ga", 0.669, 0.8318, 0.0023], ["Ga", 0.5037, 0.0027, 0.999], ["Ga", 0.6652, 0.333, 0.9999], ["Ga", 0.8344, 0.6639, 0.9999], ["Ga", 0.8341, 0.1653, 0.0008], ["N", 0.1684, 0.666, 0.0135], ["N", 0.3355, 0.9989, 0.0128], ["N", 0.1646, 0.1658, 0.0144], ["N", 0.3325, 0.4972, 0.0135], ["N", 0.4993, 0.8334, 0.0127], ["N", 0.5002, 0.3349, 0.0143], ["N", 0.6683, 0.6651, 0.0138], ["N", 0.834, 0.9984, 0.0144], ["N", 0.6671, 0.1669, 0.0135], ["N", 0.8326, 0.4975, 0.014], ["N", 0.9988, 0.832, 0.0137], ["N", 0.9979, 0.3328, 0.0142], ["Ga", 0.167, 0.6665, 0.0553], ["Ga", 0.3339, 0.9997, 0.0552], ["Ga", 0.166, 0.1666, 0.0557], ["Ga", 0.3332, 0.4993, 0.0553], ["Ga", 0.4993, 0.8336, 0.0552], ["Ga", 0.5003, 0.334, 0.0556], ["Ga", 0.6672, 0.666, 0.0556], ["Ga", 0.8343, 0.0002, 0.0557], ["Ga", 0.6668, 0.167, 0.0553], ["Ga", 0.8331, 0.4995, 0.0555], ["Ga", 0.9994, 0.8334, 0.0553], ["Ga", 0.9997, 0.3334, 0.0556], ["N", 0.0, 0.5, 0.0692], ["N", 0.1667, 0.8333, 0.0692], ["N", 0.0, 0.0, 0.0692], ["N", 0.1667, 0.3333, 0.0692], ["N", 0.3333, 0.6667, 0.0692], ["N", 0.3333, 0.1667, 0.0692], ["N", 0.5, 0.5, 0.0692], ["N", 0.6667, 0.8333, 0.0692], ["N", 0.5, 0.0, 0.0692], ["N", 0.6667, 0.3333, 0.0692], ["N", 0.8333, 0.6667, 0.0692], ["N", 0.8333, 0.1667, 0.0692], ["Ga", 0.0, 0.5, 0.1111], ["Ga", 0.1667, 0.8333, 0.1111], ["Ga", 0.0, 0.0, 0.1111], ["Ga", 0.1667, 0.3333, 0.1111], ["Ga", 0.3333, 0.6667, 0.1111], ["Ga", 0.3333, 0.1667, 0.1111], ["Ga", 0.5, 0.5, 0.1111], ["Ga", 0.6667, 0.8333, 0.1111], ["Ga", 0.5, 0.0, 0.1111], ["Ga", 0.6667, 0.3333, 0.1111], ["Ga", 0.8333, 0.6667, 0.1111], ["Ga", 0.8333, 0.1667, 0.1111], ["N", 0.1667, 0.6667, 0.1248], ["N", 0.3333, 1.0, 0.1248], ["N", 0.1667, 0.1667, 0.1248], ["N", 0.3333, 0.5, 0.1248], ["N", 0.5, 0.8333, 0.1248], ["N", 0.5, 0.3333, 0.1248], ["N", 0.6667, 0.6667, 0.1248], ["N", 0.8333, 1.0, 0.1248], ["N", 0.6667, 0.1667, 0.1248], ["N", 0.8333, 0.5, 0.1248], ["N", 0.0, 0.8333, 0.1248], ["N", 1.0, 0.3333, 0.1248], ["Ga", 0.1667, 0.6667, 0.1666], ["Ga", 0.3333, 1.0, 0.1666], ["Ga", 0.1667, 0.1667, 0.1666], ["Ga", 0.3333, 0.5, 0.1666], ["Ga", 0.5, 0.8333, 0.1666], ["Ga", 0.5, 0.3333, 0.1666], ["Ga", 0.6667, 0.6667, 0.1666], ["Ga", 0.8333, 1.0, 0.1666], ["Ga", 0.6667, 0.1667, 0.1666], ["Ga", 0.8333, 0.5, 0.1666], ["Ga", 0.0, 0.8333, 0.1666], ["Ga", 1.0, 0.3333, 0.1666], ["N", 0.0, 0.5, 0.1803], ["N", 0.1667, 0.8333, 0.1803], ["N", 0.0, 0.0, 0.1803], ["N", 0.1667, 0.3333, 0.1803], ["N", 0.3333, 0.6667, 0.1803], ["N", 0.3333, 0.1667, 0.1803], ["N", 0.5, 0.5, 0.1803], ["N", 0.6667, 0.8333, 0.1803], ["N", 0.5, 0.0, 0.1803], ["N", 0.6667, 0.3333, 0.1803], ["N", 0.8333, 0.6667, 0.1803], ["N", 0.8333, 0.1667, 0.1803], ["Ga", 0.0, 0.5, 0.2222], ["Ga", 0.1667, 0.8333, 0.2222], ["Ga", 0.0, 0.0, 0.2222], ["Ga", 0.1667, 0.3333, 0.2222], ["Ga", 0.3333, 0.6667, 0.2222], ["Ga", 0.3333, 0.1667, 0.2222], ["Ga", 0.5, 0.5, 0.2222], ["Ga", 0.6667, 0.8333, 0.2222], ["Ga", 0.5, 0.0, 0.2222], ["Ga", 0.6667, 0.3333, 0.2222], ["Ga", 0.8333, 0.6667, 0.2222], ["Ga", 0.8333, 0.1667, 0.2222], ["N", 0.1667, 0.6667, 0.2359], ["N", 0.3333, 1.0, 0.2359], ["N", 0.1667, 0.1667, 0.2359], ["N", 0.3333, 0.5, 0.2359], ["N", 0.5, 0.8333, 0.2359], ["N", 0.5, 0.3333, 0.2359], ["N", 0.6667, 0.6667, 0.2359], ["N", 0.8333, 1.0, 0.2359], ["N", 0.6667, 0.1667, 0.2359], ["N", 0.8333, 0.5, 0.2359], ["N", 0.0, 0.8333, 0.2359], ["N", 1.0, 0.3333, 0.2359], ["H", 0.3333, 1.0, 0.2577], ["H", 0.1667, 0.1667, 0.2577], ["H", 0.3333, 0.5, 0.2577], ["H", 0.5, 0.8333, 0.2577], ["H", 0.6667, 0.6667, 0.2577], ["H", 0.6667, 0.1667, 0.2577], ["H", 0.8333, 0.5, 0.2577], ["H", 0.0, 0.8333, 0.2577], ["H", 1.0, 0.3333, 0.2577], ["O", 0.3159, 0.0031, 0.9136], ["O", 0.717, 0.6024, 0.8523], ["Ta", 0.7178, 0.3545, 0.7847], ["Hf", 0.6894, 0.2108, 0.6614], ["O", 0.0009, 0.8009, 0.9073], ["O", 0.3869, 0.4785, 0.7998], ["Ta", 0.7702, 0.816, 0.7801], ["O", 0.6042, 0.4133, 0.8042], ["Ta", 0.4722, 0.0489, 0.7729], ["Hf", 0.9684, 0.1745, 0.6638], ["Hf", 0.4567, 0.1556, 0.9377], ["O", 0.6312, 0.6365, 0.9125], ["Ta", 0.0864, 0.2356, 0.7337], ["O", 0.8927, 0.751, 0.7754], ["O", 0.418, 0.4448, 0.8559], ["O", 0.6553, 0.8269, 0.9618], ["O", 0.0104, 0.514, 0.9608], ["O", 0.8305, 0.5489, 0.9083], ["O", 0.1366, 0.8101, 0.9616], ["O", 0.5218, 0.3187, 0.9124], ["O", 0.3108, 0.1186, 0.6966], ["Ta", 0.4952, 0.6531, 0.9321], ["O", 0.5293, 0.8289, 0.9166], ["O", 0.3907, 0.6272, 0.7529], ["Hf", 0.1389, 0.658, 0.6658], ["Hf", 0.0167, 0.6527, 0.7719], ["Hf", 0.5045, 0.2289, 0.7166], ["O", 0.1289, 0.3256, 0.9616], ["O", 0.5219, 0.3976, 0.7398], ["O", 0.3613, 0.0871, 0.7482], ["O", 0.6947, 0.3513, 0.697], ["O", 0.5149, 0.8055, 0.7096], ["O", 0.63, 0.6984, 0.807], ["Ta", 0.6988, 0.8594, 0.7146], ["Ta", 0.883, 0.6612, 0.8729], ["Hf", 0.8782, 0.4033, 0.7148], ["O", 0.4433, 0.4944, 0.6382], ["O", 0.2037, 0.8336, 0.6398], ["O", 0.1565, 0.4667, 0.8621], ["Ta", 0.4756, 0.5307, 0.7314], ["O", 0.2736, 0.3847, 0.7421], ["Hf", 0.3505, 0.0113, 0.6623], ["O", 0.539, 0.0316, 0.9573], ["O", 0.8262, 0.1345, 0.9618], ["O", 0.0996, 0.7427, 0.8089], ["O", 0.1232, 0.0394, 0.804], ["O", 0.1513, 0.3353, 0.6409], ["O", 0.873, 0.7026, 0.6394], ["O", 0.8361, 0.6327, 0.9606], ["O", 0.9502, 0.5536, 0.8578], ["O", 0.9856, 0.0193, 0.6409], ["O", 0.6371, 0.1734, 0.7995], ["Ta", 0.5457, 0.5211, 0.8263], ["O", 0.0694, 0.06, 0.738], ["O", 0.2502, 0.5881, 0.6921], ["O", 0.1524, 0.1521, 0.9051], ["O", 0.3043, 0.6352, 0.6405], ["O", 0.3234, 0.1391, 0.6386], ["O", 0.5233, 0.5274, 0.9605], ["O", 0.817, 0.0348, 0.9134], ["Hf", 0.2998, 0.7348, 0.7276], ["O", 0.8908, 0.4591, 0.8033], ["O", 0.6745, 0.34, 0.6373], ["O", 0.878, 0.2778, 0.6827], ["O", 0.4344, 0.4995, 0.6933], ["Ta", 0.0286, 0.4581, 0.8359], ["Hf", 0.0222, 0.1495, 0.814], ["O", 0.3364, 0.6359, 0.96], ["O", 0.1731, 0.5403, 0.8086], ["O", 0.945, 0.2789, 0.7364], ["Ta", 0.1756, 0.9301, 0.8232], ["O", 0.12, 0.6306, 0.9143], ["O", 0.1255, 0.2715, 0.6945], ["O", 0.732, 0.7337, 0.6929], ["O", 0.6478, 0.692, 0.7444], ["O", 0.4409, 0.887, 0.7564], ["Hf", 0.1647, 0.9868, 0.8913], ["O", 0.0044, 0.014, 0.9608], ["O", 0.7116, 0.8295, 0.6395], ["O", 0.147, 0.5754, 0.7553], ["O", 0.3371, 0.5168, 0.9118], ["O", 0.5276, 0.0967, 0.6895], ["O", 0.3322, 0.1712, 0.963], ["O", 0.1035, 0.2838, 0.7803], ["O", 0.2634, 0.8459, 0.6955], ["Hf", 0.6569, 0.4849, 0.9338], ["O", 0.2746, 0.0273, 0.8559], ["O", 0.0212, 0.8851, 0.688], ["O", 0.9385, 0.2701, 0.8293], ["O", 0.0076, 0.5831, 0.6992], ["O", 0.1287, 0.2031, 0.8495], ["Hf", 0.1588, 0.4952, 0.9352], ["O", 0.35, 0.9881, 0.8038], ["Ta", 0.3082, 0.4876, 0.662], ["Ta", 0.8584, 0.8323, 0.6616], ["Hf", 0.1589, 0.9567, 0.7189], ["O", 0.8194, 0.1599, 0.6362], ["O", 0.0168, 0.8378, 0.8549], ["Hf", 0.2238, 0.3449, 0.8793], ["O", 0.0686, 0.3304, 0.9089], ["O", 0.8371, 0.4798, 0.7529], ["O", 0.775, 0.9454, 0.7508], ["O", 0.8526, 0.9661, 0.8058], ["O", 0.0151, 0.5192, 0.639], ["O", 0.625, 0.2212, 0.7502], ["O", 0.6399, 0.3282, 0.961], ["Hf", 0.0063, 0.1521, 0.9348], ["Ta", 0.2469, 0.486, 0.778], ["O", 0.8336, 0.0043, 0.6893], ["Ta", 0.6721, 0.9772, 0.9394], ["Ta", 0.0089, 0.676, 0.9375], ["O", 0.1479, 0.8019, 0.7452], ["O", 0.5179, 0.0343, 0.6386]]}, "definitions": "The barrier for holes is the channel's valence edge less the insulator's, and that for electrons is the insulator's conduction edge less the channel's. By our own rule, the glass's valence edge passes over one filled level for every 20 anions, which in oxides usually puts it 0.2 to 0.7 eV under the highest, and with nitrogen can put it further. Its conduction edge passes over up to as many empty levels that are spread over fewer than ten atoms.", "run_times": ["r²SCAN and HSE06 on the channel's crystal (4 atoms): 11 s on 16 vCPUs (Intel Xeon).", "melt, quench and vibrations of the glass with PET-MAD, 6 runs (104 atoms): 1,534 to 1,599 s each on 4 vCPUs (AMD EPYC).", "r²SCAN relaxation of the glass in the DFT code, 6 runs (104 atoms): 231 to 659 s each on 16 vCPUs (AMD EPYC, Intel Xeon).", "levels of the glass in the DFT code, once with HSE06 and twice with dielectric-dependent PBE0, 6 runs (104 atoms): 315 to 992 s each on 16 vCPUs (AMD EPYC, Intel Xeon).", "melt and quench of the insulator on the channel with PET-MAD, 10 runs (281 atoms): 698 to 1,864 s each on 16 vCPUs (AMD EPYC, Intel Xeon).", "r²SCAN relaxation of the stack in the DFT code, 10 runs (371 atoms): 415 to 706 s each on 16 vCPUs (AMD EPYC, Intel Xeon)."]}